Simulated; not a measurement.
{"formula": "BaCaSe2", "space_group": "P4/nmm", "property": "relaxed structure and formation energy", "method": {"name": "r²SCAN+rVV10", "program": "dft"}, "notes": ["A learned potential took the relaxation's first steps, and DFT finished it. No distortion of lower symmetry was looked for, except any that an order of spins or orbitals brings, so the crystal may be unstable against one.", "The hull is built from a list of measured and predicted phases of these elements, in the same method. Most of those were relaxed by a learned potential and then loosely by DFT, which in a few left the potential's cell as it was.", "A label such as Se1 counts that element's sites, in the structure's order.", "The formation energy is relative to bcc Ba, fcc Ca and trigonal Se.", "Our list of phases has no other structure of this formula, so none was compared.", "The gap in r²SCAN+rVV10 is typically 20 to 30% too narrow, by our tests."], "values": {"formation_energy_eV_per_atom": -2.287, "energy_above_hull_meV_per_atom": 78, "cohesive_energy_eV_per_atom": 4.75, "band_gap_eV": 2.22, "gap_is_direct": true, "least_direct_gap_eV": 2.22, "density_g_per_cm3": 4.44, "volume_Å3_per_atom": 31.36, "magnetic_order": "none", "dimensions_of_bonding": 3, "is_polar": false, "nearest_neighbours_Å": {"Ca–Se": 2.88, "Ba–Se": 3.17}, "neighbours": {"Ba": "6 Se (4 at 3.17, 1 at 3.18 and 1 at 3.38 Å) [BaSe₆ octahedron]", "Ca": "6 Se (1 at 2.88, 1 at 3.02 and 4 at 3.17 Å) [CaSe₆ octahedron, uneven bonds]", "Se1": "5 Ca (1 at 2.88 and 4 at 3.17 Å) and 1 Ba at 3.18 Å", "Se2": "1 Ca at 3.02 Å and 5 Ba (4 at 3.17 and 1 at 3.38 Å)"}, "lowest_mixture_of_other_formulas": [{"formula": "BaSe", "space_group": "Fm-3m", "share_of_atoms": 0.5, "formation_energy_eV_per_atom": -2.395, "structure_is_from": "the Materials Project"}, {"formula": "CaSe", "space_group": "Fm-3m", "share_of_atoms": 0.5, "formation_energy_eV_per_atom": -2.337, "structure_is_from": "the Materials Project"}], "energy_above_that_mixture_meV_per_atom": 78}, "structure": {"origin_choice": 2, "cell": {"a": 4.486, "c": 12.464}, "sites": [["Ba", "2c", 0.25, 0.25, 0.1318], ["Ca", "2c", 0.25, 0.25, 0.6178], ["Se", "2c", 0.25, 0.25, 0.3866], ["Se", "2c", 0.25, 0.25, 0.8605]], "relaxed_in": "r²SCAN+rVV10", "before_relaxation": {"source": "a calculated one from the Open Quantum Materials Database", "space_group": "P4/nmm", "origin_choice": 2, "cell": {"a": 4.524, "c": 12.548}, "sites": [["Ba", "2c", 0.25, 0.25, 0.1324], ["Ca", "2c", 0.25, 0.25, 0.6175], ["Se", "2c", 0.25, 0.25, 0.3871], ["Se", "2c", 0.25, 0.25, 0.8599]]}}, "notes_on_the_results": {"notes": ["Through its 6 Se, Ba shares edges with 8 Ba and 4 Ca, and corners with 4 Ba (Ba–Se–Ba 177°) and 2 Ca. Through its 6 Se, Ca shares edges with 4 Ba and 8 Ca, and corners with 2 Ba and 4 Ca (Ca–Se–Ca 178°).", "No moments survive from a start with parallel spins.", "The band gap is direct, at Γ."], "on_the_method": {"known_error": "On compounds with a large volume per atom in our tests, it missed measured formation enthalpies by 0.06 eV per atom and volumes by 1.7% on average. Its competing phases and elements may have used any of our builds. Put on one zero, their energies agreed within 0.13 meV per atom in nine of ten, but about one magnetic run in fifty ended in another state."}}, "run_times": {"relaxation_and_ground_state": ["The learned potential PET-MAD, first guess at the structure, which DFT may not use (8 atoms): 12 s on 4 vCPUs (AMD EPYC).", "r²SCAN+rVV10 single point, 2 runs (8 atoms): 8 s (36 k-points, spin-polarised) and 13 s (144 k-points) on 4 vCPUs.", "r²SCAN+rVV10 relaxation (8 atoms, 36 k-points, 5 steps): 16 s on 4 vCPUs (Intel Xeon).", "r²SCAN+rVV10 single point with band energies, 2 runs (8 atoms, 36 k-points): 9 s (bands at 11 k-points) and 20 s (bands at 42 k-points) on 4 vCPUs (Intel Xeon).", "Together these used 5.2 vCPU-minutes."]}}